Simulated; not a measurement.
{"formula": "Cs2B2S3O13", "space_group": "P2_1/c", "property": "band gap", "method": {"name": "HSE06, without phonons or spin–orbit coupling, but for the values that name the coupling", "program": "dft"}, "notes": ["HSE06's band edges were sought on its k-mesh, at points where the ground state's bands lie at or near their edges, and where its own levels pointed to a narrower gap. So a place that symmetry doesn't fix is usually taken from those bands, and is only rough.", "Coordinates of k are in the reciprocal axes of the conventional cell."], "structure": {"cell": {"a": 14.856, "b": 6.732, "c": 12.498, "beta": 104.34}, "sites": [["Cs", "4e", 0.0082, 0.2263, 0.1377], ["Cs", "4e", 0.3823, 0.1711, 0.2359], ["B", "4e", 0.2518, 0.6368, 0.9806], ["B", "4e", 0.2577, 0.5474, 0.3761], ["S", "4e", 0.1786, 0.2416, 0.4537], ["S", "4e", 0.1927, 0.6842, 0.1664], ["S", "4e", 0.4142, 0.7453, 0.458], ["O", "4e", 0.0912, 0.1889, 0.8859], ["O", "4e", 0.1001, 0.6584, 0.0973], ["O", "4e", 0.1855, 0.0222, 0.4248], ["O", "4e", 0.1923, 0.2314, 0.0705], ["O", "4e", 0.206, 0.5236, 0.2567], ["O", "4e", 0.2171, 0.6792, 0.4365], ["O", "4e", 0.2155, 0.6241, 0.7154], ["O", "4e", 0.2605, 0.164, 0.917], ["O", "4e", 0.2654, 0.6229, 0.1036], ["O", "4e", 0.344, 0.5865, 0.9613], ["O", "4e", 0.3556, 0.5939, 0.3761], ["O", "4e", 0.4457, 0.6571, 0.5654], ["O", "4e", 0.4823, 0.6755, 0.9063]], "relaxed_in": "r²SCAN", "starting_structure": "a calculated one from the Materials Project"}, "values": {"band_gap_eV": 7.94, "gap_type": "indirect, but nearly direct", "valence_top_at": "near k = (0.5, 0.33, 0)", "conduction_bottom_at": "Γ", "least_direct_gap_eV": 7.96, "least_direct_gap_at": "Γ", "band_gap_with_spin_orbit_eV": 7.94}, "ground_state": {"method": "r²SCAN", "program": "dft", "energy_above_hull_meV_per_atom": 0, "band_gap_eV": 6.82, "magnetic_order": "none"}, "notes_on_the_results": {"notes": ["Spin–orbit coupling doesn't change the gap in r²SCAN on this structure, and so is taken not to change HSE06's."], "on_the_method": {"known_error": "In our tests on 19 crystals other than halides to which it gave over 6 eV, HSE06 missed the measured gap, mostly an edge of absorption, by 0.65 eV on average, and was usually too narrow."}}, "run_times": {"this_property": ["HSE06 single point with band energies (80 atoms, 4 k-points, bands at 7 k-points): 2.3 min on 32 vCPUs (Intel Xeon).", "r²SCAN+SOC single point with band energies (80 atoms, 12 k-points, with a search for the band edges over many further k-points): 56 s on 16 vCPUs (AMD EPYC).", "Together these used 90 vCPU-minutes.", "Of these, the runs added for a study of the band edges with spin–orbit coupling (methods run: r²SCAN+SOC) used 15 vCPU-minutes.", "A calculation may also rest on runs that weren't added for it."]}}